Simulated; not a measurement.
{"material": "I4/mmm Pt₂Si(101) on Im-3m Mo(110)", "family": "joints between two conductors", "design": {"substrate": "Mo", "film": "Pt2Si", "fit": 1}, "method": "One abrupt interface between two stoichiometric slabs in vacuum, at 0 K, with the film strained to the substrate. Indices are on the axes of each space group's standard setting. Each crystal was relaxed beforehand in r²SCAN+rVV10 in VASP. The learned potential PET-MAD ranked its faces and endings, and with D3 chose the arrangement, and but for magnetic metals and some other magnets set the film's thinning and inner displacements and each slab's far face, which DFT holds as they are. r²SCAN+rVV10 in our DFT code (PAW, 480 eV, dipole correction) relaxed up to 6 Å on each side of the interface, and the same atoms of each slab alone, for up to three pairs of endings. The values are those of the pair with the highest work of separation less the cost of its two cuts, which is the potential's less what the bare slabs gain in DFT.", "check_against_measurements": {"summary": "The works were compared with published values for 30 pairs. The 6 pairs of solid elements, whose values rest on estimated surface energies, were 0.27 J/m² off (root mean square), but the 24 of a metal on a carbide, nitride or boride, mostly measured as liquid drops and then raised by 28% (the median by which the solid metals' calculated surface energies exceed their liquids' measured surface tensions), were 1.3 J/m² too high on average, and their differences hardly beat predicting none (1.15 against 1.26 J/m²). The work functions of 41 faces, nearly all of elements, were 0.31 eV off, and 0.11 eV too low on average. Works between other compounds, and the distance, are unchecked. About a fifth of the library was added after this comparison: most of its magnets, ordered alloys and semimetals, every crystal of over 24 atoms, and those with Pr, Nd or a noble gas.", "properties": {"work of separation": {"bar": "missed, with an error in a change of 1.18 J/m², against a bar of 0.45 and 1.44 for predicting no change", "least_change_taken_as_resolved": "1.45 J/m²"}, "contact potential": {"bar": "missed, with an error in a change of 0.41 eV, against a bar of 0.30 and 0.82 for predicting no change", "least_change_taken_as_resolved": "0.45 eV"}}}, "warnings": ["Nothing tests how far the two crystals would react in time, or whether this interface could be grown. Other faces, endings or oxygen contents can give very different values."], "substrate": {"formula": "Mo", "space_group": "Im-3m", "lattice_lengths_A": [3.149, 3.149, 3.149], "face": "(110)", "cells_in_the_ending": 1, "outer_planes_before_relaxing": "Mo, Mo at 2.2 Å", "bare_work_function_eV": 4.71}, "film": {"formula": "Pt2Si", "space_group": "I4/mmm", "lattice_lengths_A": [3.938, 3.938, 5.954], "face": "(101)", "cells_in_the_ending": 1, "outer_planes_before_relaxing": "Pt, Si at 0.8 Å, Pt at 1.6 Å", "on_the_relaxed_bare_face": "each element's outermost atom lies at a depth of 0.0 Å for Pt and 0.5 Å for Si", "note": "The lattice lengths are the unstrained crystal's, and the bare levels the strained film's.", "bare_work_function_eV": 5.05}, "fit": "4 cells of Pt₂Si(101) on 8 of Mo(110), with [13-1] along [3-31], in 56.1 Å² and 96 atoms; the film is strained by +0.4% and −0.6% in the plane and +0.3% along its normal", "values": {"work_of_separation_J_per_m2": 3.78, "shortest_distance_across_A": 2.58, "contact_potential_eV": 0.33}, "standard_errors": {}, "definitions": {"work_of_separation_J_per_m2": "The energy to part the interface into two relaxed slabs, with the film still strained.", "shortest_distance_across_A": "The shortest distance between an atom of the substrate and one of the film.", "contact_potential_eV": "The film's work function less the substrate's, on the bare faces that join."}, "search": ["the learned potential PET-MAD, with D3's dispersion, relaxed 32 placings, and has a work of separation of 4.10 J/m² for this one", "Pt₂Si ends, before relaxing and in one cell of its face, in Pt, Si at 0.8 Å, Pt at 1.6 Å"], "other_endings": [], "bonding": "shortest distance across 2.58 Å (Pt–Mo, the film's atom first); contacts within 1.17 times their covalent radii and 0.7 Å of both atoms' shortest: Pt–Mo 23.2 per nm² at 2.58–3.14 Å, Si–Mo 12.5 per nm² at 2.70–2.96 Å", "structure": {"cell_A": [[-4.545, 5.142, 0.0], [-6.363, -5.142, 0.0], [0.0, 0.0, 38.4]], "symbols": "Mo Mo Mo Mo Mo Mo Mo Mo Mo Mo Mo Mo Mo Mo Mo Mo Mo Mo Mo Mo Mo Mo Mo Mo Mo Mo Mo Mo Mo Mo Mo Mo Mo Mo Mo Mo Mo Mo Mo Mo Mo Mo Mo Mo Mo Mo Mo Mo Pt Si Pt Pt Si Pt Pt Si Pt Pt Si Pt Pt Si Pt Pt Si Pt Pt Si Pt Pt Si Pt Pt Si Pt Pt Si Pt Pt Si Pt Pt Si Pt Pt Si Pt Pt Si Pt Pt Si Pt Pt Si Pt", "substrate_atoms": 48, "positions_from_the_learned_potential_A": [[-6.36, -1.28, 7.11], [-7.27, -2.57, 9.23], [-6.36, -1.29, 11.46], [-7.27, -2.57, 13.66], [-6.32, -1.29, 15.95], [-7.32, -2.56, 18.01], [-7.27, 1.29, 7.11], [-8.18, -0.0, 9.23], [-7.27, 1.29, 11.46], [-8.17, 0.01, 13.68], [-7.3, 1.3, 15.96], [-8.23, -0.06, 17.97], [-3.64, -1.28, 7.11], [-4.54, -2.57, 9.23], [-3.64, -1.29, 11.46], [-4.55, -2.58, 13.68], [-3.62, -1.31, 15.92], [-4.56, -2.58, 18.3], [-4.55, 1.29, 7.11], [-5.45, -0.0, 9.23], [-4.54, 1.29, 11.46], [-5.46, -0.0, 13.69], [-4.6, 1.28, 15.89], [-5.44, -0.03, 18.13], [-5.45, 3.86, 7.11], [-6.36, 2.57, 9.23], [-5.45, 3.86, 11.46], [-6.37, 2.57, 13.67], [-5.46, 3.85, 15.88], [-6.37, 2.65, 18.28], [-1.82, 1.29, 7.11], [-2.73, -0.0, 9.23], [-1.82, 1.29, 11.46], [-2.74, -0.01, 13.66], [-1.77, 1.29, 15.84], [-2.71, 0.03, 17.91], [-9.09, -1.28, 7.11], [-3.64, 2.57, 9.23], [-9.09, -1.29, 11.46], [-3.64, 2.57, 13.66], [-9.12, -1.28, 15.83], [-3.62, 2.55, 17.91], [-5.45, -3.85, 7.11], [-4.54, 5.14, 9.23], [-5.45, -3.86, 11.46], [-0.0, 0.0, 13.66], [-5.46, -3.84, 15.92], [-10.87, -0.01, 18.17], [-4.18, -2.76, 31.29], [-5.72, -1.05, 30.81], [-3.33, -0.62, 29.84], [-5.66, -1.05, 28.27], [-3.35, -0.62, 27.43], [-4.21, -2.77, 26.63], [-3.47, -0.65, 24.98], [-4.34, -2.83, 24.19], [-5.87, -1.11, 23.33], [-4.26, -2.85, 21.83], [-9.48, 0.19, 20.55], [-3.5, -0.74, 20.25], [-1.0, -0.19, 31.29], [-2.54, 1.52, 30.81], [-6.52, -3.19, 29.84], [-2.48, 1.52, 28.27], [-6.53, -3.2, 27.43], [-1.03, -0.2, 26.63], [-6.65, -3.22, 24.98], [-1.14, -0.2, 24.18], [-2.68, 1.52, 23.38], [-1.28, -0.17, 21.81], [-6.46, 2.8, 20.99], [-6.58, -3.29, 20.41], [-8.05, -1.47, 31.29], [-9.58, 0.24, 30.81], [-7.2, 0.67, 29.84], [-9.52, 0.24, 28.27], [-7.21, 0.66, 27.43], [-8.07, -1.49, 26.63], [-7.34, 0.63, 24.98], [-8.2, -1.48, 24.15], [-9.77, 0.17, 23.28], [-8.19, -1.53, 21.73], [-2.56, 1.5, 20.14], [-7.19, 0.7, 20.22], [-4.86, 1.1, 31.29], [-6.4, 2.81, 30.81], [-4.02, 3.24, 29.84], [-6.34, 2.81, 28.27], [-4.03, 3.23, 27.43], [-4.89, 1.08, 26.63], [-4.15, 3.2, 24.98], [-4.99, 1.04, 24.18], [-6.52, 2.77, 23.42], [-4.91, 1.04, 21.82], [-5.79, -1.1, 20.78], [-4.22, 3.24, 20.36]], "relaxed_positions_A": [[-6.36, -1.28, 7.11], [-7.27, -2.57, 9.23], [-6.36, -1.29, 11.46], [-7.27, -2.57, 13.69], [-6.34, -1.28, 15.94], [-7.29, -2.55, 18.03], [-7.27, 1.29, 7.11], [-8.18, -0.0, 9.23], [-7.27, 1.29, 11.46], [-8.17, 0.01, 13.7], [-7.28, 1.29, 15.98], [-8.24, -0.03, 18.02], [-3.64, -1.28, 7.11], [-4.54, -2.57, 9.23], [-3.64, -1.29, 11.46], [-4.54, -2.57, 13.71], [-3.63, -1.31, 15.94], [-4.56, -2.56, 18.28], [-4.55, 1.29, 7.11], [-5.45, -0.0, 9.23], [-4.54, 1.29, 11.46], [-5.45, 0.0, 13.71], [-4.58, 1.29, 15.92], [-5.43, -0.02, 18.14], [-5.45, 3.86, 7.11], [-6.36, 2.57, 9.23], [-5.45, 3.86, 11.46], [-6.37, 2.58, 13.7], [-5.46, 3.86, 15.9], [-6.36, 2.64, 18.29], [-1.82, 1.29, 7.11], [-2.73, -0.0, 9.23], [-1.82, 1.29, 11.46], [-2.74, 0.0, 13.68], [-1.79, 1.29, 15.85], [-2.7, 0.04, 17.98], [-9.09, -1.28, 7.11], [-3.64, 2.57, 9.23], [-9.09, -1.29, 11.46], [-3.64, 2.58, 13.68], [-9.11, -1.28, 15.85], [-3.6, 2.54, 17.95], [-5.45, -3.85, 7.11], [-4.54, 5.14, 9.23], [-5.45, -3.86, 11.46], [0.0, 0.0, 13.67], [-5.47, -3.85, 15.93], [-10.87, -0.02, 18.17], [-4.19, -2.79, 31.36], [-5.72, -1.07, 30.88], [-3.34, -0.64, 29.91], [-5.67, -1.08, 28.34], [-3.35, -0.65, 27.5], [-4.21, -2.8, 26.69], [-3.48, -0.68, 25.05], [-4.35, -2.85, 24.25], [-5.86, -1.13, 23.39], [-4.24, -2.88, 21.87], [-9.47, 0.16, 20.59], [-3.46, -0.75, 20.31], [-1.0, -0.21, 31.36], [-2.54, 1.5, 30.88], [-6.52, -3.21, 29.91], [-2.48, 1.5, 28.34], [-6.53, -3.22, 27.5], [-1.03, -0.23, 26.69], [-6.66, -3.25, 25.05], [-1.15, -0.23, 24.24], [-2.67, 1.5, 23.44], [-1.23, -0.19, 21.86], [-6.45, 2.77, 21.06], [-6.55, -3.31, 20.43], [-8.05, -1.5, 31.36], [-9.59, 0.21, 30.88], [-7.2, 0.64, 29.91], [-9.53, 0.21, 28.34], [-7.21, 0.63, 27.5], [-8.08, -1.51, 26.69], [-7.34, 0.61, 25.05], [-8.2, -1.52, 24.21], [-9.75, 0.15, 23.35], [-8.19, -1.56, 21.78], [-2.55, 1.5, 20.24], [-7.15, 0.66, 20.29], [-4.87, 1.07, 31.36], [-6.41, 2.78, 30.88], [-4.02, 3.21, 29.91], [-6.35, 2.78, 28.34], [-4.03, 3.2, 27.5], [-4.9, 1.06, 26.69], [-4.16, 3.18, 25.05], [-4.99, 1.01, 24.25], [-6.51, 2.74, 23.48], [-4.91, 1.02, 21.87], [-5.76, -1.14, 20.85], [-4.22, 3.22, 20.39]], "largest_force_eV_per_A": 0.076}, "run_times": ["structure search with the learned potential PET-MAD and D3 (96 atoms): 138 s on 16 vCPUs (Intel Xeon).", "r²SCAN+rVV10 relaxation of a slab in our DFT code, 3 runs (48 to 96 atoms): 43 to 236 s each on 16 vCPUs (Intel Xeon).", "r²SCAN+rVV10 single point of a slab in our DFT code, 3 runs (48 to 96 atoms): 51 to 326 s each on 16 vCPUs (Intel Xeon)."]}